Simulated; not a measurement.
{"formula": "Ni(OH)F", "space_group": "R3m", "property": "refractive index and optical absorption", "method": {"name": "r²SCAN+U+rVV10 by independent particles, moved to HSE06's gap, without excitons, local fields, phonons or spin–orbit coupling", "program": "dft", "known_error": "We have no test on magnets, and in our tests on 54 other crystals with direct gaps over 1.2 eV, it missed the refractive index measured below the gap by 3% on average."}, "notes": ["In a magnet one shift for all transitions is crude, and those within an ion's own shell, which colour many such crystals, are missing. Local fields would lower the index and the absorption most for light polarised perpendicular to its layers. In our tests on four layered semiconductors, that index less the one within the layers was 0.2 to 0.6 too high, so a large birefringence may be half the real one, and a small one many times too small or of the wrong sign.", "The onsets share the error of HSE06's gap. In our tests on 44 magnetic insulators of 3d metals, HSE06 missed the measured gap, mostly an edge of absorption, by 0.7 eV on average, and was usually too wide.", "The remaining notes are on the crystal's structure and ground state.", "In our tests on oxides of divalent Mn or Ni, the gap in r²SCAN with a U was mostly too narrow, by up to 1.8 eV.", "r²SCAN+U+rVV10 can choose the wrong magnetic order, or give one to a crystal that really has none."], "caution": "The crystal's structure or ground state is in some doubt; see the notes after the results.", "structure": {"cell": {"a": 3.069, "c": 14.166}, "sites": [["Ni", "3a", 0, 0, 0], ["O", "3a", 0, 0, 0.3979], ["H", "3a", 0, 0, 0.4667], ["F", "3a", 0, 0, 0.5876]], "relaxed_in": "r²SCAN+U+rVV10 (U = 2.4 eV on Ni)", "starting_structure": "a calculated one from the Alexandria database"}, "values": {"refractive_index_at_long_wavelengths": 1.61, "electronic_permittivity": 2.58, "refractive_index_at_589_nm": 1.62, "refractive_index_at_589_nm_by_polarisation": {"across c": 1.63, "along c": 1.61}, "birefringence_at_long_wavelengths": 0.014, "birefringence_at_589_nm": 0.018, "abbe_number": 60, "onset_of_direct_absorption_at_1_per_μm_eV": 5.76, "onset_above_band_gap_eV": 0.38, "onset_of_direct_absorption_at_10_per_μm_eV": 6.59, "direct_absorption_at_589_nm_per_μm": 0, "efficiency_of_an_ideal_solar_cell_0.5_μm_thick_by_direct_absorption_percent": 0.0}, "ground_state": {"method": "r²SCAN+U+rVV10", "program": "dft", "energy_above_hull_meV_per_atom": 17, "magnetic_order": "antiferromagnetic", "kind_of_order_is_decided_in_this_method": false}, "notes_on_the_results": {"notes": ["Every transition is moved up by 1.37 eV, which makes the least direct gap 5.38 eV, as in HSE06. That is also its band gap.", "The transition across r²SCAN+U+rVV10's least direct gap is weak: its Kane energy 2|p|²/m is 0.31 eV, as a mean over polarisations (0.46 across c and 0.00 along c). That is summed over the 2 transitions within about 0.03 eV of the lowest. The first transition at that point whose mean Kane energy is 1 eV or more lies 2.39 eV higher.", "Direct absorption that is under 1 per μm, but can still matter in a thick piece, begins at the least direct gap of 5.38 eV.", "Some polarisation reaches 1 per μm at 5.73 eV, and at 6.04 eV all of them do, a spread of 0.31 eV. By axis, it is first reached at 5.73 eV across c and 6.04 eV along c. In between, the strongest absorption falls back to 1.4 per μm, at 5.92 eV.", "Up to 12 eV, the mean ε₂, smoothed by 0.1 eV, has peaks of 1.6 at 7.1 eV, 4.2 at 8.6 eV and 2.0 at 10.1 eV.", "The remaining notes are on the crystal's structure and ground state.", "The crystal lies 17 meV per atom above another structure of this formula, one from our own calculations in space group Pmn2_1.", "The magnetic order is undecided, since the lowest states are too close to rank with confidence.", "The gap depends on the order: in r²SCAN+U+rVV10 and on the same k-points, another state, with a net moment of 2.0 μB per formula unit, has a gap that is 0.16 eV narrower."]}, "run_times": {"this_property": ["HSE06 single point with band energies (8 atoms, 100 k-points, bands at 3 k-points, spin-polarised): 30 s on 16 vCPUs (Intel Xeon).", "r²SCAN+U+rVV10 single point with independent-particle optics (8 atoms, 675 k-points, 62 bands, k·p interpolation between the k-points, spin-polarised): 66 s on 4 vCPUs (AMD EPYC).", "r²SCAN+U+rVV10 single point with independent-particle optics (8 atoms, 675 k-points, 1 k-point for the optics, 23 empty bands, spin-polarised): 59 s on 4 vCPUs (AMD EPYC).", "Together these used 16 vCPU-minutes."]}}